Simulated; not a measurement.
{"formula": "SrBiS2F", "space_group": "P4/nmm", "property": "point defect", "of": {"defect": "S vacancy", "site": ["S", "2c", 0.25, 0.25, 0.81]}, "method": {"name": "r²SCAN+rVV10 supercell at one k-point, searched from several starting structures in PBEsol, corrected for its size, and set against HSE06's band edges", "program": "VASP 6.6.1, with our DFT code for the band edges and the permittivity, and pydefect 0.10.1 for the correction", "known_error": "Seven anion vacancies' levels were 0.6 eV from measured ones on average; formation energies were 0.5 eV off for Schottky and Frenkel pairs, nearly all in halides, and a like calculation of neutral oxygen vacancies was 0.8 eV off."}, "notes": ["The remaining notes are on the crystal's structure and ground state.", "The ground state's two gaps alone don't show whether spin–orbit coupling has inverted the bands.", "Without spin–orbit coupling, the gap in r²SCAN+rVV10 of a compound of Pb, Bi or Po can be far wider than the real one, as it is in PbTe and Bi₂Te₃.", "With spin–orbit coupling a gap in r²SCAN+rVV10 is usually too narrow, unless the bands are inverted, so it needn't be nearer the real one than the gap without."], "caution": "Some of these results are doubtful; see the notes after them.", "structure": {"origin_choice": 2, "cell": {"a": 4.03, "c": 13.905}, "sites": [["Sr", "2c", 0.25, 0.25, 0.1031], ["Bi", "2c", 0.25, 0.25, 0.6315], ["S", "2c", 0.25, 0.25, 0.3891], ["S", "2c", 0.25, 0.25, 0.81], ["F", "2a", 0.75, 0.25, 0]], "relaxed_in": "r²SCAN+rVV10", "starting_structure": "a measured one from the Crystallography Open Database"}, "values": {"host_band_gap_eV": 1.22, "stable_charges": [2, 1, 0], "further_charges_may_be_stable": true, "transition_levels": [{"charges": "+2/+1", "above_valence_band_eV": 1.22, "below_conduction_band_eV": 0.0, "kind": "shallow donor"}, {"charges": "+1/0", "above_valence_band_eV": 1.22, "below_conduction_band_eV": 0.0, "kind": "shallow donor"}], "formation_energy_with_fermi_level_at_valence_band_top_eV": {"+2": -1.12, "+1": 0.09, "0": 1.32}, "formation_energy_with_fermi_level_in_mid_gap_eV": 0.1, "growth_for_these_energies": {"favours_the_defect": "most", "chemical_potentials_from_elements_at_0_K_eV": {"S": -0.81}, "in_equilibrium_with": ["elemental Bi", "solid SrF₂ from the Materials Project", "solid SrS from the Materials Project"]}, "opposite_growth": {"chemical_potentials_from_elements_at_0_K_eV": {"S": 0.0}, "in_equilibrium_with": ["elemental S"], "adds_to_formation_energy_eV": 0.81}}, "ground_state": {"method": "r²SCAN+rVV10", "program": "our DFT code", "energy_above_hull_meV_per_atom": 0, "magnetic_order": "none"}, "notes_on_the_results": {"notes": ["By its imaginary polar vibration the perfect crystal would distort at 0 K, and these numbers are for the undistorted form.", "Charges from +2 to 0 were calculated, in a supercell of 80 atoms whose images lie 11.4 Å apart. There, at one mean-value k-point, away from Γ, VASP relaxed six defect structures with PBEsol, and then, with r²SCAN+rVV10, the best at each charge that the defect held. A relaxation stops, often at its first step in the second functional, once it is predicted to gain under 4 meV more in the first or 8 meV in the second, and that gain is counted. One that runs out of steps may have up to 50 meV left. The size correction (after Kumagai and Oba) uses a static permittivity taken as 15 to over 200 by axis. In our DFT code's perturbation theory with r²SCAN a polar vibration is imaginary, at 76i cm⁻¹, so the crystal has no static permittivity of its own, and that vibration is taken as real and very soft. Of two sites it is on the one that is lowest at a charge of +2, by 1.16 eV in PBEsol. Its other charges were started only there, and on another site its levels may differ.", "Aligned by the mean electrostatic potential, HSE06's valence-band top lies 0.19 eV below r²SCAN+rVV10's, and its conduction-band bottom 0.04 eV above r²SCAN+rVV10's, whose gap is 1.00 eV with the supercell's settings. These values leave out spin–orbit coupling, which narrows the ground state's gap by 0.51 eV. Unless it is said below, a deep level stays put while those edges move, so its depth changes by that edge's shift.", "The level (+2/+1) is shallow: no deeper state of its electron was found by a search that began in PBEsol, and a hydrogen-like model with a calculated band mass of 0.24 free-electron masses binds it by under 0.01 eV. The level (+1/0) is shallow: no deeper state of its electron was found by a search that began in PBEsol, and a hydrogen-like model with a calculated band mass of 0.24 free-electron masses binds it by under 0.01 eV.", "At a charge of +2, its nearest Bi (at first 2.48 Å away) moves about 0.55 Å outwards.", "At a charge of 0 it or the atoms near it can rearrange, but the best such structure that was found misses being stable by 0.06 eV where it comes nearest: its nearest Bi (at first 2.48 Å away) moves about 0.5 Å inwards.", "No run was made at a negative charge, since the search stops where PBEsol shows no level of the defect's own for more electrons, so such a state isn't ruled out.", "F₂ is taken as no richer than at 1000 K and 1 bar, and all else is at 0 K. With the Fermi level less than 0.56 eV above the valence-band top its energy is below zero, so it would form until it had pushed the Fermi level back."]}, "run_times": {"this_property": ["Our DFT code, r²SCAN single point, 2 runs (10 atoms): 7 s (36 k-points) and 11 s (243 k-points) on 4 vCPUs (AMD EPYC).", "Our DFT code, r²SCAN single point with band energies, 6 runs (10 atoms): from 6 s (36 k-points, bands at 8 k-points) to 10 s (147 k-points, bands at 4 k-points) on 4 vCPUs (AMD EPYC), summing to 48 s.", "Our DFT code, HSE06 single point with band energies (10 atoms, 98 k-points, bands at 1 k-point): 52 s on 16 vCPUs (AMD EPYC).", "Our DFT code, r²SCAN DFPT Γ-point phonons, permittivity and Born charges with their ground state (10 atoms, 128 k-points, 2,000-point k-mesh for the density and further k-points of its own for the field's response): 80 s on 16 vCPUs (AMD EPYC).", "pydefect, finite-size charge corrections, 7 runs: 3 to 6 s each on 4 vCPUs (AMD EPYC), summing to 32 s.", "Its runs, timed or not, include those on the perfect crystal, and any on an element, but not those behind its hull of competing phases."]}}